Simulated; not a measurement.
{"formula": "Mg3RuRh2Ga3", "space_group": "P-62m", "property": "relaxed structure and formation energy", "method": {"name": "r²SCAN", "program": "dft", "known_error": "On alloys and other crystals with few anions or none in our tests, it missed measured formation enthalpies by 0.05 eV per atom and volumes by 1.5% on average. Its competing phases and elements may have used any of our builds. Put on one zero, their energies agreed within 0.13 meV per atom in nine of ten, but about one magnetic run in fifty ended in another state."}, "notes": ["A learned potential took the relaxation's first steps, and DFT finished it. No distortion of lower symmetry was looked for, except any that an order of spins or orbitals brings, so the crystal may be unstable against one.", "The hull is built from a list of measured and predicted phases of these elements, in the same method. Most of those were relaxed by a learned potential and then loosely by DFT, which in a few left the potential's cell as it was.", "In our tests the cohesive energies of 22 transition metals missed by 0.4 eV per atom on average, and a compound carries its elements' errors in proportion.", "The states at the Fermi level are averaged over about 0.1 eV.", "Our list of phases has no other structure of this formula, so none was compared."], "structure": {"cell": {"a": 7.224, "c": 3.084}, "sites": [["Mg", "3f", 0.3845, 0, 0], ["Ru", "1a", 0, 0, 0], ["Rh", "2d", "1/3", "2/3", 0.5], ["Ga", "3g", 0.7164, 0, 0.5]], "relaxed_in": "r²SCAN", "before_relaxation": {"source": "a calculated one from the Alexandria database", "space_group": "P-62m", "cell": {"a": 7.293, "c": 3.11}, "sites": [["Mg", "3f", 0.3848, 0, 0], ["Ru", "1a", 0, 0, 0], ["Rh", "2d", "1/3", "2/3", 0.5], ["Ga", "3g", 0.7165, 0, 0.5]]}}, "values": {"formation_energy_eV_per_atom": -0.443, "energy_above_hull_meV_per_atom": 72, "cohesive_energy_eV_per_atom": 3.87, "band_gap_eV": 0.0, "states_at_fermi_level_per_eV_per_atom": 0.37, "unenhanced_sommerfeld_coefficient_mJ_per_K2_per_mol_of_atoms": 0.86, "density_g_per_cm3": 7.02, "volume_Å3_per_atom": 15.49, "magnetic_order": "none", "dimensions_of_bonding": 3, "is_polar": false, "nearest_neighbours_Å": {"Ru–Ga": 2.56, "Rh–Ga": 2.61, "Mg–Rh": 2.72}, "neighbours": {"Mg": "4 Rh at 2.72 Å, 1 Ru at 2.78 Å, 6 Ga (2 at 2.85 and 4 at 2.93 Å) and 2 Mg at 3.08 Å", "Ru": "6 Ga at 2.56 Å, 3 Mg at 2.78 Å and 2 Ru at 3.08 Å", "Rh": "3 Ga at 2.61 Å, 6 Mg at 2.72 Å and 2 Rh at 3.08 Å", "Ga": "2 Ru at 2.56 Å, 2 Rh at 2.61 Å, 6 Mg (2 at 2.85 and 4 at 2.93 Å) and 2 Ga at 3.08 Å [anticuboctahedron]"}, "lowest_mixture_of_other_formulas": [{"formula": "Mg3Rh2Ga", "space_group": "Fd-3m", "share_of_atoms": 0.4, "formation_energy_eV_per_atom": -0.551, "structure_is_by_analogy": true}, {"formula": "MgRuGa2", "space_group": "P2_1/c", "share_of_atoms": 0.385, "formation_energy_eV_per_atom": -0.373, "structure_is_by_analogy": true}, {"formula": "MgRh3Ga2", "space_group": "P-3m1", "share_of_atoms": 0.178, "formation_energy_eV_per_atom": -0.778, "structure_is_by_analogy": true}, {"formula": "MgRu2Ga2", "space_group": "P4/mbm", "share_of_atoms": 0.037, "formation_energy_eV_per_atom": -0.324, "structure_is_from": "OQMD"}], "energy_above_that_mixture_meV_per_atom": 72}, "notes_on_the_results": {"notes": ["The formation energy is relative to hcp Mg, hcp Ru, fcc Rh and α-Ga.", "No lower state came from starting with parallel or opposed spins."]}, "run_times": {"relaxation_and_ground_state": ["The learned potential PET-MAD, first guess at the structure, which DFT may not use (9 atoms): 11 s on 4 vCPUs (AMD EPYC).", "r²SCAN single point, 8 runs: from 10 s (9 atoms, 300 k-points, light settings) to 35 s (18 atoms, 150 k-points, spin-polarised, light settings) on 4 vCPUs (AMD EPYC), summing to 2.4 min.", "r²SCAN single point, 2 runs (18 atoms, 216 k-points, spin-polarised, light settings): 25 to 30 s each on 16 vCPUs (AMD EPYC).", "r²SCAN relaxation (9 atoms, 324 k-points, 5 steps): 23 s on 4 vCPUs (AMD EPYC).", "r²SCAN single point with band energies (9 atoms, 468 k-points, bands at 152 k-points): 11 s on 16 vCPUs (AMD EPYC).", "Together these used 29 vCPU-minutes."]}}